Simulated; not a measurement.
{"formula": "C18H32Cl2N2O4", "space_group": "P-1", "property": "effective masses", "method": {"name": "r²SCAN+rVV10 without spin–orbit coupling or phonons, as the bare bands' conductivity masses, averaged over each edge's carriers at 300 K", "program": "The DFT code and BoltzTraP2 26.3.1"}, "notes": ["A carrier's mass is the harmonic mean over directions.", "The distance to the next band is the least at one k-point, among the states within 0.1 eV of the edge.", "A density-of-states mass gives the effective density of states at 300 K, and can lie under the conductivity mass where a band isn't parabolic.", "Values are capped at 50 mₑ. A heavier mass is only rough, and the interpolation's noise can make it far too light.", "Coordinates of k are in the reciprocal axes of the conventional cell."], "caution": "The crystal's structure or ground state is in some doubt; see the notes after the results.", "structure": {"cell": {"a": 7.435, "b": 8.564, "c": 9.1, "alpha": 64.23, "beta": 70.62, "gamma": 81.43}, "sites": [["C", "2i", 0.0435, 0.1752, 0.3672], ["C", "2i", 0.0509, 0.2673, 0.9064], ["C", "2i", 0.1325, 0.865, 0.4722], ["C", "2i", 0.1442, 0.7598, 0.0969], ["C", "2i", 0.1604, 0.0375, 0.3478], ["C", "2i", 0.1894, 0.3489, 0.591], ["C", "2i", 0.3014, 0.1837, 0.6017], ["C", "2i", 0.3433, 0.5321, 0.8441], ["C", "2i", 0.3582, 0.4247, 0.7452], ["H", "2i", 0.0395, 0.3191, 0.9995], ["H", "2i", 0.0459, 0.3423, 0.5872], ["H", "2i", 0.1329, 0.1468, 0.9401], ["H", "2i", 0.0942, 0.5138, 0.7119], ["H", "2i", 0.139, 0.8326, 0.1711], ["H", "2i", 0.2156, 0.636, 0.1486], ["H", "2i", 0.2242, 0.0688, 0.7062], ["H", "2i", 0.2324, 0.8323, 0.9663], ["H", "2i", 0.2581, 0.4608, 0.4771], ["H", "2i", 0.2658, 0.4658, 0.9794], ["H", "2i", 0.2757, 0.657, 0.788], ["H", "2i", 0.3257, 0.1698, 0.483], ["H", "2i", 0.4248, 0.2987, 0.7985], ["H", "2i", 0.4406, 0.1859, 0.6163], ["H", "2i", 0.4418, 0.4935, 0.613], ["H", "2i", 0.487, 0.5579, 0.8351], ["O", "2i", 0.0715, 0.3313, 0.2652], ["O", "2i", 0.2379, 0.7406, 0.4635], ["N", "2i", 0.1683, 0.3944, 0.7378], ["Cl", "2i", 0.3645, 0.0837, 0.1715]], "relaxed_in": "r²SCAN+rVV10", "starting_structure": "a measured one from the Crystallography Open Database"}, "values": {"electron_mass_mₑ": "over 50", "electron_masses_by_direction_mₑ": {"at 4° from a": "over 50", "at 17° from the normal to the ac plane": "over 50", "at 21° from [1−1−1]": "over 50"}, "electron_density_of_states_mass_mₑ": 20, "effective_density_of_conduction_states_at_300_K_per_cm3": 2.2e+21, "conduction_bottom_at": "zone-boundary point k = (0, 0.5, 0.5)", "distance_to_the_next_conduction_band_eV": 2.68, "hole_mass_mₑ": "over 50", "hole_masses_by_direction_mₑ": {"at 3° from [10−1]": 42, "at 20° from b": "over 50", "at 16° from [1−11]": "over 50"}, "hole_density_of_states_mass_mₑ": 18, "effective_density_of_valence_states_at_300_K_per_cm3": 1.9e+21, "valence_top_at": "zone-boundary point k = (0, 0.5, 0.5)", "distance_to_the_next_valence_band_eV": 0.73}, "ground_state": {"method": "r²SCAN+rVV10", "program": "dft", "energy_above_hull_meV_per_atom": 180, "magnetic_order": "none"}, "notes_on_the_results": {"notes": ["Electrons, whose edge lies at the zone-boundary point k = (0, 0.5, 0.5): 60 mₑ at 4° from a, 170 at 17° from the normal to the ac plane and 620 at 21° from [1−1−1], with a harmonic mean of 120. Their density-of-states mass, with all bands and valleys, is 19.6 mₑ. At the edge's own wavevector, the next band lies 2.86 eV higher. Among the states within 0.1 eV of the edge, that vertical distance falls to about 2.68 eV.", "Holes, whose edge lies at the zone-boundary point k = (0, 0.5, 0.5): 41.6 mₑ at 3° from [10−1], 110 at 20° from b and 440 at 16° from [1−11], with a harmonic mean of 85. Their density-of-states mass, with all bands and valleys, is 17.8 mₑ. At the edge's own wavevector, the next band lies 0.84 eV lower. Among the states within 0.1 eV of the edge, that vertical distance falls to about 0.73 eV.", "The remaining notes are on the crystal's structure and ground state.", "Its volume ends 5% smaller than in the measured structure from which it began. The calculation leaves out thermal and zero-point expansion.", "In our tests on crystals of molecules, so narrow a gap in r²SCAN+rVV10 was typically 25 to 40% narrower than HSE06's, which may itself be too narrow."], "on_the_method": {"known_error": "We have no test on crystals of molecules or on bands as narrow as its electrons' and holes', whose masses depend strongly on the functional, and whose real carriers often hop as small polarons."}}, "run_times": {"this_property": ["r²SCAN+rVV10 single point with band energies, 4 runs (58 atoms, 3×3×3 k-mesh): from 11 s (bands at 32 k-points) to 35 s (bands at 320 k-points) on 16 vCPUs (AMD EPYC), summing to 92 s.", "BoltzTraP2, band interpolation and Boltzmann transport (58 atoms, 2 bands, 61 irreducible k-points): 2 s on 4 vCPUs (Intel Xeon).", "Together these used 25 vCPU-minutes."]}}